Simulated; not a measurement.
{"formula": "Pd4Cu7Au", "space_group": "P-3m1", "property": "electric field gradients and quadrupole couplings", "method": {"name": "r²SCAN", "program": "our DFT code", "known_error": "These runs use's own PAW data, which differ from the ground state's."}, "notes": ["The gradients are for atoms at rest. Vzz is the tensor's principal value of largest size. A coupling is the size of eQVzz/h, for the isotope's tabulated quadrupole moment Q (Stone, IAEA, INDC(NDS)-0833, 2021). A site's number counts its element's sites in the structure's order.", "Spin–orbit coupling is left out, which can move the gradients at and beside Au. In our tests it moved some heavy elements' by next to nothing, and Bi's in Bi₂Se₃ by over half."], "structure": {"cell": {"a": 4.198, "c": 10.365}, "sites": [["Pd", "2d", "1/3", "2/3", 0.0769], ["Pd", "2d", "1/3", "2/3", 0.3347], ["Cu", "1a", 0, 0, 0], ["Cu", "2c", 0, 0, 0.2371], ["Cu", "2d", "1/3", "2/3", 0.5886], ["Cu", "2d", "1/3", "2/3", 0.8247], ["Au", "1b", 0, 0, 0.5]], "relaxed_in": "r²SCAN", "starting_structure": "a calculated one from the Alexandria database"}, "values": {"sites": {"Pd1": {"Vzz_1e21_V_per_m2": -1.21, "asymmetry": 0.0, "isotope": "105Pd", "quadrupole_coupling_size_MHz": 19.3, "highest_NQR_line_MHz": 5.79}, "Pd2": {"Vzz_1e21_V_per_m2": -1.51, "asymmetry": 0.0, "isotope": "105Pd", "quadrupole_coupling_size_MHz": 24.0, "highest_NQR_line_MHz": 7.21}, "Cu1": {"Vzz_1e21_V_per_m2": 1.8, "asymmetry": 0.0, "isotope": "63Cu", "quadrupole_coupling_size_MHz": 9.56, "highest_NQR_line_MHz": 4.78}, "Cu2": {"Vzz_1e21_V_per_m2": 0.66, "asymmetry": 0.0, "isotope": "63Cu", "quadrupole_coupling_size_MHz": 3.54, "highest_NQR_line_MHz": 1.77}, "Cu3": {"Vzz_1e21_V_per_m2": 0.86, "asymmetry": 0.0, "isotope": "63Cu", "quadrupole_coupling_size_MHz": 4.57, "highest_NQR_line_MHz": 2.28}, "Cu4": {"Vzz_1e21_V_per_m2": 0.32, "asymmetry": 0.0, "isotope": "63Cu", "quadrupole_coupling_size_MHz": 1.71, "highest_NQR_line_MHz": 0.856}, "Au": {"Vzz_1e21_V_per_m2": 1.61, "asymmetry": 0.0, "Vzz_axis": "along c (towards a neighbouring Cu)", "isotope": "197Au", "quadrupole_coupling_size_MHz": 21.4, "highest_NQR_line_MHz": 10.7}}}, "ground_state": {"method": "r²SCAN", "program": "our DFT code", "energy_above_hull_meV_per_atom": 43, "magnetic_order": "none"}, "notes_on_the_results": {"notes": ["By Löwdin's projections in our DFT code, Au's d orbitals hold 9.75 electrons, and dxy + dx²−y² − (dxz + dyz)/2 − dz² is −0.01, with z along the axis of Vzz. These counts move charge from anions to cations, so they compare only between sites with like neighbours, and to about 0.03 electron. A positive imbalance makes Vzz more positive, but uneven p orbitals, which aren't counted, often outweigh it.", "The gradient at Pd1 and Pd2 is what is left of large parts that cancel. In our repeats of gradients over 0.3 × 10²¹ V/m² that passed our other checks, our DFT code's and VASP's sizes differed by over a quarter at 3 of 36 sites of Pd.", "The gradient at Au is less sure than the known error says. Those of linear gold(I) were 11 to 38% too small, and those of square-planar gold(III) up to 1.9 mm/s off, most of all where the measured one is near zero.", "At Pd1, Pd2, Cu1, Cu2, Cu3 and Cu4, a coarser mesh of k-points may change the gradient by up to a quarter, or by 0.04 × 10²¹ V/m² where it is small."]}, "run_times": {"this_property": ["Our DFT code, r²SCAN single point with electric field gradients (12 atoms, 1,125 k-points): 1.9 min on 4 vCPUs (Intel Xeon).", "Our DFT code, r²SCAN single point with electric field gradients on a coarser k-mesh as a check (12 atoms, 576 k-points): 30 s on 4 vCPUs (Intel Xeon).", "Our DFT code, r²SCAN single point (12 atoms, 576 k-points): 39 s on 4 vCPUs (AMD EPYC).", "Together these used 12 vCPU-minutes."]}}